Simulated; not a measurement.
{"formula": "K2Na3AuO4", "space_group": "C2/m", "property": "effective masses", "method": {"name": "r²SCAN without spin–orbit coupling or phonons, as the bare bands' conductivity masses, averaged over each edge's carriers at 300 K", "program": "The DFT code and BoltzTraP2 26.3.1"}, "notes": ["A carrier's mass is the harmonic mean over directions.", "The distance to the next band is the least at one k-point, among the states within 0.1 eV of the edge.", "Spin–orbit coupling on its heavy atoms can change the masses markedly.", "Coordinates of k are in the reciprocal axes of the conventional cell.", "The remaining notes are on the crystal's structure and ground state.", "In our tests on compounds of Rh, Ir, Pd, Pt or Au with oxygen or a halogen, the gap in r²SCAN was typically 30 to 50% narrower than HSE06's, which may itself be too wide."], "caution": "Some of these results are doubtful; see the notes after them.", "structure": {"cell": {"a": 5.753, "b": 10.55, "c": 5.901, "beta": 112.65}, "sites": [["K", "4g", 0, 0.3163, 0], ["Na", "2a", 0, 0, 0], ["Na", "4h", 0, 0.1971, 0.5], ["Au", "2d", 0, 0.5, 0.5], ["O", "8j", 0.2438, 0.3651, 0.707]], "relaxed_in": "r²SCAN", "starting_structure": "a calculated one, made by putting other elements into a structure from the Materials Project or the Crystallography Open Database and relaxing it with the learned potential PET-OMat"}, "values": {"electron_mass_mₑ": 0.57, "electron_masses_by_direction_mₑ": {"at 10° from [101]": 0.48, "along b": 0.49, "at 9° from [10−1]": 0.87}, "electron_density_of_states_mass_mₑ": 0.57, "effective_density_of_conduction_states_at_300_K_per_cm3": 1.1e+19, "conduction_bottom_at": "Γ", "distance_to_the_next_conduction_band_eV": 0.62, "hole_mass_mₑ": 3.0, "hole_masses_by_direction_mₑ": {"at 2° from [101]": 1.8, "along b": 2.9, "along [10−1]": 11}, "hole_density_of_states_mass_mₑ": 4.0, "effective_density_of_valence_states_at_300_K_per_cm3": 2e+20, "valence_top_at": "zone-boundary point k = (0, 1, 0.5)", "distance_to_the_next_valence_band_eV": 0.1}, "ground_state": {"method": "r²SCAN", "program": "dft", "energy_above_hull_meV_per_atom": 4, "magnetic_order": "none"}, "notes_on_the_results": {"on_the_method": {"known_error": "We have no test on bands as narrow as its holes', whose masses depend strongly on the functional, and whose real carriers often hop as small polarons."}}, "run_times": {"this_property": ["r²SCAN single point with band energies (10 atoms, 4×4×4 k-mesh, bands at 100 k-points): 14 s on 4 vCPUs (Intel Xeon).", "r²SCAN single point with band energies, 4 runs (10 atoms, 4×4×4 k-mesh): from 6 s to 22 s (both of those: bands at 320 k-points) on 16 vCPUs, summing to 53 s.", "BoltzTraP2, band interpolation and Boltzmann transport (10 atoms, 4 bands, 510 irreducible k-points): 12 s on 4 vCPUs (Intel Xeon).", "Together these used 16 vCPU-minutes."]}}